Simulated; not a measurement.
{"what": "Modifying a surface, as before an etch: added H, on bare Rh(100)", "coverage": "24 H atoms in the cell, which is 20.9 per nm², or 3/2 for each (1×1) cell of the unreconstructed face", "series": "The coverage changes, through 1, 4, 8, 12, 16, 24 and 32 in the cell.", "method": "Plane-wave PAW DFT in our DFT code, with a smooth cutoff centred on 570 eV, a Γ-centred 3×3 mesh, a dipole correction, and Gaussian smearing of 0.2 eV, extrapolated to zero. Slabs and gases were relaxed in r²SCAN+rVV10. RPBE and rev-vdW-DF2 are single points on the r²SCAN+rVV10 structures and lattice, and of those only rev-vdW-DF2 has dispersion. The cell keeps the untreated lattice, so a modified layer can be strained. Energies have no zero-point, thermal or spin–orbit terms, and none is a barrier. Each slab's energy had a search for lower electronic states, spin-polarised ones included. Each gas is the lowest of a few shapes, in each functional's own lowest spin, which needn't be the measured ground state.", "starting_surface": "Rh₈₀, over 114.8 Å². The slab was cut from the bulk crystal, with 5 atomic layers. The lowest 2 are held at the bulk's places.", "search": "Basin hopping with short anneals, on the learned potentials PET-MAD-XS and PET-MAD-S (1.6), which have no spin, tried 24,821 structures, with the added atoms on the surface, in its bonds and beneath it. The lowest structures with other added elements were also tried here, first on a learned potential. The surface's own atoms could move, but none was added or lost. A structure didn't count if a molecule had come off (but for a hydride that hydrogen bonds hold), if two like added atoms had bonded, if one lay among the held atoms, or if it stood over 6 Å above the starting top. DFT calculated 16 of them and relaxed 3, with PET-MAD-S choosing the optimiser's steps. DFT ranked them without spin, apart from the few that had a search for lower states. The lowest in this cell needn't be the real surface's form, nor one that it can reach.", "known_errors": "This kind's check against measurements passed for structures, and missed for energies and levels. In r²SCAN+rVV10, 25 bond lengths of adatoms on metals, Si and Ge were off by a mean 1.3% (0.03 Å), and the commonest site was right in all 30 layers, though for I on Ni(100) the lowest structure was a rebuilt one, and not the measured overlayer. It overbound H, O, Cl and I on metals by a mean 12% of the bond to the free atom (0.41 eV in 14 cases, against a mark of 8%), and by 28% in the four with a halogen. On those 14, rev-vdW-DF2 erred by 12% and RPBE by 5%. They take the lowest calculated coverage, which can be below the measured one. In r²SCAN+rVV10, eight changes of a work function, ionisation energy or electron affinity were off by a mean 38% (0.51 eV, against a mark of 25%), and 11 of 12 measured signs were right. The largest error was 87% (2.6 eV), for O on diamond, where the search found a rebuilt layer that the real surface needn't have. Against nine measured enthalpies of reactions among main-group gases, the bare electronic energies were off by a mean 2% (0.16 eV) in r²SCAN+rVV10, 8% in RPBE, 5% in rev-vdW-DF2 and 2% in HSE06. Against four of tungsten's fluorides, which also lack spin–orbit coupling, r²SCAN+rVV10 overbound by a mean 7% (0.9 eV). Removal energies haven't been checked against measurements, and aren't etch rates. They can jump by several eV between coverages, with how well the hole heals. Of about 1,600 whose remaining atoms another calculation also reached, a fifth were over 10% lower with the rest in its lowest known form. RPBE's removal energies can be far below the others'. In one test each on Si, TiN and HfO₂, relaxing the slabs in RPBE at its own volume raised them by 1, 5 and 19% (up to 0.65 eV), which closed under a fifth of that difference. A second search, twice as hard and from another seed, ended over 0.05 eV a cell above or below the first in 3 of 78 plain overlayers, and in 33 of 76 rebuilt layers. Those 33 differed by a median 3% of the mean reaction energy (0.04 eV), and four by over 10%. On the same structures and one k-point, VASP differed from our DFT code by a mean 0.7% in both 173 reaction energies (0.01 eV) and 100 removal energies (0.03 eV).", "doubts": ["Some of these results are doubtful; see the notes after them."], "lowest_structure_in_r²SCAN+rVV10": "The added atoms lie on the surface, and break none of its back bonds.", "reaction_energies_eV (negative is downhill)": [{"reaction": "1/2 H₂(g) → H(surface)", "mean_from_the_starting_surface": {"r²SCAN+rVV10": -0.55, "RPBE": -0.26, "rev-vdW-DF2": -0.43}, "methods_on_its_sign": "they agree", "mean_from_16_to_24_in_the_cell": {"r²SCAN+rVV10": -0.42, "RPBE": -0.14, "rev-vdW-DF2": -0.31}}, {"reaction": "H(g) → H(surface)", "mean_from_the_starting_surface": {"r²SCAN+rVV10": -2.88, "RPBE": -2.55, "rev-vdW-DF2": -2.86}, "methods_on_its_sign": "they agree"}], "taking_off_an_atom": {"about": "The energy to take one atom of the surface into the gas, alone or with ligands from within 5 Å. PET-MAD-S ranked up to 12 unlike atoms that have enough within that reach, mostly with only their own and the nearest others, and DFT relaxed what the easiest of those left behind. That had no further search, so each value is an upper bound on its reaction's energy in this cell. A lone atom was taken from a modified site. Bonds and moves are net changes, since a like atom can drop into the hole. Only these products were tried.", "from_this_surface": [{"leaves_as": "Rh(g)", "its_unpaired_electrons_in_r²SCAN+rVV10": 3, "energy_eV": {"r²SCAN+rVV10": 7.56, "RPBE": 6.4, "rev-vdW-DF2": 7.78}, "methods_on_the_sign": "they agree", "bonds_cut": {"Rh–Rh": 8, "Rh–H": 3}, "atoms_tried": 1, "largest_move_of_the_rest_Å": 0.54, "doubts": ["Some of these results are doubtful; see the notes after them."], "notes_on_the_results": {"doubts": ["It's magnetic in r²SCAN+rVV10 (10.9 μB over all atoms) but hardly or not at all in RPBE, so that may be r²SCAN's known excess of magnetism."]}}], "from_the_starting_surface": [{"leaves_as": "Rh(g)", "its_unpaired_electrons_in_r²SCAN+rVV10": 3, "energy_eV": {"r²SCAN+rVV10": 6.48, "RPBE": 5.55, "rev-vdW-DF2": 6.83}, "methods_on_the_sign": "they agree", "bonds_cut": {"Rh–Rh": 8}, "atoms_tried": 1, "largest_move_of_the_rest_Å": 0.04, "doubts": ["Some of these results are doubtful; see the notes after them."], "notes_on_the_results": {"doubts": ["In r²SCAN+rVV10 the program warned of: unconfirmed nonmagnetic state."]}}]}, "the_modified_layer": {"about": "All in r²SCAN+rVV10, as means over each group. For the surface's own atoms, two numbers are the values before and after the modification. Bonds are judged by distance. A back bond joins two of the starting surface's atoms, other than H and terminal groups, and counts as broken once it's 25% longer or another atom has gone into it. ICOHP (more negative for a stronger covalent bond, and not a bond energy) and the bond order ICOBI come from our DFT code's own, still provisional projection, and compare only between bonds of the same elements. Bader's charges are left out where their basins are in doubt. Löwdin's depend on the projection, and show only trends.", "added_atoms": [{"atoms": "24 H, bonded to 2 Rh", "height_over_those_Å": 1.07, "Bader_charge_e": -0.09, "Löwdin_charge_e": -0.1, "H–Rh": {"length_Å": 1.728, "ICOHP_eV": -2.13, "ICOBI": 0.33}}], "lowest_and_highest_added_atom_over_the_starting_top_Å": [1.11, 1.14], "mean_distance_to_the_nearest_like_added_atom_Å": {"H": 2.06}, "the_surface's_atoms": [{"atoms": "16 Rh, bonded to 3 H of the added atoms", "rise_Å": 0.06, "Bader_charge_e": [-0.04, 0.14], "change_of_Löwdin_charge_e": 0.17, "back_bonds_an_atom": {"before": 8.0, "kept": 8.0}, "kept_back_bonds": {"to": "Rh", "length_Å": [2.65, 2.678], "ICOHP_eV": [-1.33, -1.11], "ICOBI": [0.267, 0.198]}}], "broken_back_bonds_in_the_cell": 0, "the_cell's_net_and_summed_absolute_moments_μB": {"after": [9.36, 10.6], "note": "9.8 of that last sum lies on the held atoms at the slab's back, and not in the modified layer."}}, "levels_eV": {"work_function_before_and_after": {"r²SCAN+rVV10": [5.2, 5.5], "RPBE": [4.92, 5.23], "rev-vdW-DF2": [5.38, 5.53]}, "its_change": {"r²SCAN+rVV10": 0.29, "RPBE": 0.3, "rev-vdW-DF2": 0.15}}, "other_structures": {"others_that_r²SCAN+rVV10_relaxed_to_within_0.01_to_0.2_eV_a_cell": 0, "some_with_other_sites_or_bonds (which needn't be the next lowest)": [{"r²SCAN+rVV10_energy_above_this_one_eV_a_cell": 0.69, "added_atoms": "22 H bonded to 2 Rh; 1 H bonded to 4 Rh; 1 H bonded to 6 Rh, with at least one of those over 0.6 Å above it. Broken bonds of the surface's own: 0."}]}, "structure": {"about": "Relaxed in r²SCAN+rVV10, in Cartesian Å, and without its 32 deepest atoms.", "cell": [[10.714, 0.0, 0.0], [0.0, 10.714, 0.0], [0.0, 0.0, 27.0]], "added": ["H 0.00 3.79 10.65", "H 2.68 3.79 10.65", "H 5.36 3.79 10.65", "H 5.36 9.14 10.65", "H 8.04 9.14 10.65", "H 10.71 9.14 10.65", "H 2.68 9.14 10.65", "H 8.04 3.79 10.65", "H 5.36 1.57 10.65", "H 8.04 1.57 10.65", "H 10.71 6.93 10.65", "H 10.71 1.57 10.65", "H 2.68 6.93 10.65", "H 2.68 1.57 10.65", "H 5.36 6.93 10.65", "H 8.04 6.93 10.65", "H 6.70 0.00 10.62", "H 6.70 5.36 10.62", "H 9.38 0.00 10.62", "H 1.34 5.36 10.62", "H 4.02 0.00 10.62", "H 4.02 5.36 10.62", "H 9.37 5.36 10.62", "H 1.34 0.00 10.62"], "others": ["Rh 9.38 1.36 9.57", "Rh 1.34 6.72 9.57", "Rh 4.02 1.36 9.57", "Rh 6.70 6.72 9.57", "Rh 6.70 1.36 9.57", "Rh 4.02 6.72 9.57", "Rh 9.38 6.72 9.57", "Rh 1.34 1.36 9.57", "Rh 9.38 9.36 9.57", "Rh 9.38 4.00 9.57", "Rh 1.34 4.00 9.57", "Rh 4.02 4.00 9.57", "Rh 6.70 9.36 9.57", "Rh 6.70 4.00 9.57", "Rh 1.34 9.35 9.57", "Rh 4.02 9.36 9.57", "Rh 8.04 10.71 7.69", "Rh 0.00 5.36 7.69", "Rh 5.36 5.36 7.69", "Rh 5.36 10.71 7.69", "Rh 8.04 5.36 7.69", "Rh 0.00 10.71 7.69", "Rh 2.68 5.36 7.69", "Rh 2.68 10.71 7.69", "Rh 5.36 2.68 7.67", "Rh 8.04 2.68 7.67", "Rh 0.00 2.68 7.67", "Rh 2.68 2.68 7.67", "Rh 5.36 8.04 7.67", "Rh 8.04 8.04 7.67", "Rh 0.00 8.04 7.67", "Rh 2.68 8.04 7.67", "Rh 4.02 6.69 5.79", "Rh 6.70 1.34 5.79", "Rh 9.38 6.69 5.79", "Rh 1.34 1.34 5.79", "Rh 4.02 1.34 5.79", "Rh 6.70 6.69 5.79", "Rh 9.38 1.34 5.79", "Rh 1.34 6.69 5.79", "Rh 4.02 4.02 5.78", "Rh 6.70 9.38 5.78", "Rh 4.02 9.38 5.78", "Rh 6.70 4.02 5.78", "Rh 9.37 4.02 5.78", "Rh 9.37 9.38 5.78", "Rh 1.34 4.02 5.78", "Rh 1.34 9.38 5.78"]}, "notes_on_the_results": {"doubts": ["It's magnetic in r²SCAN+rVV10 (10.6 μB over all atoms) but hardly or not at all in RPBE, so that may be r²SCAN's known excess of magnetism.", "Of the starting surface: In r²SCAN+rVV10 the program warned of: unconfirmed nonmagnetic state."]}, "run_times": ["r²SCAN+rVV10 relaxation of the starting surface in our DFT code, with other functionals' single points (80 atoms): 3,024 s on 16 vCPUs (AMD EPYC).", "r²SCAN+rVV10 relaxations of a gas in our DFT code, with other functionals' single points, 3 runs (1 to 2 atoms): 29 to 394 s each on 8 vCPUs (AMD EPYC).", "relaxations with the treatment undone, on the learned potential PET-MAD-S (1.6): 12 s on 32 vCPUs (Intel Xeon).", "r²SCAN+rVV10 relaxations of the surfaces that products leave behind, in our DFT code, with other functionals' single points, 2 runs (79 to 103 atoms): 1,570 to 2,576 s each on 32 vCPUs (AMD EPYC).", "basin hopping on the learned potentials PET-MAD-XS and PET-MAD-S (1.6), 2 runs (104 atoms): 3,029 to 3,426 s each on 16 vCPUs (Intel Xeon).", "r²SCAN+rVV10 relaxations of a coverage's candidates in our DFT code, with other functionals' single points (104 atoms): 6,744 s on 32 vCPUs (Intel Xeon).", "relaxations with a learned potential, and not DFT (104 atoms): 2 s on one shared H100."]}